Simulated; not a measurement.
{"formula": "Mg2CdZnSe4", "space_group": "I-42m", "property": "Seebeck coefficient against doping and temperature", "of": {"carriers": "holes"}, "method": {"name": "Boltzmann equation at a constant relaxation time, on HSE06's bands with spin–orbit coupling, as our own script fitted them to its levels and r²SCAN's", "program": "The DFT code and BoltzTraP2 26.3.1"}, "notes": ["BoltzTraP2 interpolated the bands from 88 k-points that symmetry leaves distinct, and misses further points near the edges by about 1 meV.", "Each mass is that of one parabolic band with as many holes and the same conductivity or Seebeck coefficient.", "The values without an axis are for grains of all orientations side by side.", "While one sign of carrier conducts, the coefficient depends on how the relaxation time changes with energy, and not on its length. The second set of values has scattering in proportion to the density of states, which in doped crystals missed measurements by more, nearly always falling short, and sometimes had the wrong sign.", "Doping only moves the Fermi level in the static crystal's bands, which is crude at 10²¹ per cm³. Phonon drag and polarons are left out, and whether the crystal can be so doped or so heated isn't calculated.", "The remaining notes are on the crystal's structure and ground state.", "The gap in r²SCAN+rVV10 is typically 20 to 30% too narrow, by our tests."], "caution": "Some of these results are doubtful; see the notes after them.", "structure": {"cell": {"a": 5.918, "c": 11.706}, "sites": [["Mg", "4d", 0, 0.5, 0.25], ["Cd", "2a", 0, 0, 0], ["Zn", "2b", 0, 0, 0.5], ["Se", "8i", 0.2359, 0.2359, 0.3755]], "relaxed_in": "r²SCAN+rVV10", "starting_structure": "a calculated one from the Alexandria database"}, "values": {"net_doping_per_cm3": [1e+18, 1e+19, 1e+20, 1e+21], "seebeck_coefficient_microvolt_per_K": {"300 K": [545, 349, 167, 56], "600 K": [649, 451, 260, 108], "900 K": [712, 514, 320, 148]}, "seebeck_coefficient_with_scattering_by_density_of_states_microvolt_per_K": {"300 K": [477, 284, 115, 24], "600 K": [578, 381, 193, 54], "900 K": [638, 440, 246, 83]}, "seebeck_coefficient_by_axis_microvolt_per_K": {"a": {"300 K": [546, 349, 168, 57], "600 K": [650, 452, 260, 110], "900 K": [714, 516, 321, 150]}, "c": {"300 K": [545, 348, 167, 55], "600 K": [647, 450, 258, 106], "900 K": [709, 511, 316, 144]}}, "conductivity_over_relaxation_time_1e18_per_ohm_m_s": {"300 K": [0.029, 0.29, 2.8, 24], "600 K": [0.027, 0.27, 2.6, 23], "900 K": [0.025, 0.25, 2.4, 22]}, "conductivity_over_relaxation_time_by_axis_1e18_per_ohm_m_s": {"a": {"300 K": [0.03, 0.3, 2.9, 25], "600 K": [0.027, 0.27, 2.7, 24], "900 K": [0.025, 0.25, 2.5, 23]}, "c": {"300 K": [0.028, 0.28, 2.7, 23], "600 K": [0.025, 0.25, 2.5, 22], "900 K": [0.023, 0.23, 2.3, 21]}}, "fermi_level_below_the_valence_band_top_eV": {"300 K": [-0.09, -0.03, 0.04, 0.21], "600 K": [-0.25, -0.13, 0.0, 0.19], "900 K": [-0.44, -0.26, -0.07, 0.16]}, "conductivity_mass_in_electron_masses": {"300 K": [0.97, 0.97, 1.0, 1.2], "600 K": [1.1, 1.1, 1.1, 1.2], "900 K": [1.1, 1.1, 1.2, 1.3]}, "seebeck_mass_in_electron_masses": {"300 K": [1.5, 1.5, 1.5, 1.9], "600 K": [1.7, 1.7, 1.7, 2.0], "900 K": [1.8, 1.8, 1.8, 2.0]}, "highest_power_factor_over_relaxation_time_1e10_W_per_m_K2_s": {"300 K": 8.4, "600 K": 27, "900 K": 48}, "doping_at_that_power_factor_per_cm3": {"300 K": 2e+20, "600 K": 1e+21, "900 K": 1e+21}, "seebeck_coefficient_at_that_power_factor_microvolt_per_K": {"300 K": 115, "600 K": 108, "900 K": 148}, "gap_of_these_bands_eV": 2.6}, "ground_state": {"method": "r²SCAN+rVV10", "program": "dft", "energy_above_hull_meV_per_atom": 20, "magnetic_order": "none"}, "notes_on_the_results": {"notes": ["The bands are r²SCAN's, corrected by a fit to HSE06's own levels at 39 k-points. Near the edges the fit misses a point that is left out of it by about 1 meV, on average.", "The bands have a gap of 2.60 eV, against a gap of 2.17 eV in r²SCAN with spin–orbit coupling.", "Within 0.3 eV of their top, the valence bands have maxima at Γ (one valley, shared by 2 bands).", "The highest power factor is sought among the dopings of 10¹⁷ to 10²¹ per cm³ that give the coefficient the carriers' own sign, and leave the Fermi level within 0.5 eV of the gap. At 600 and 900 K it is still rising at one of those limits."], "on_the_method": {"known_error": "In our only tests with gaps over 1 eV in r²SCAN, on three oxides and TiCoSb, whose gaps reach 2.2 eV, it fell short of all 14 measured coefficients, typically by a third."}}, "run_times": {"this_property": ["r²SCAN single point, 2 runs (8 atoms): 6 s (75 k-points) and 11 s (200 k-points) on 4 vCPUs.", "r²SCAN single point with band energies, 2 runs (8 atoms, 75 k-points): 5 s (bands at 3 k-points) and 17 s (bands at 49 k-points) on 4 vCPUs.", "r²SCAN+SOC single point with band energies, 3 runs (8 atoms, 75 k-points): from 16 s (bands at 16 k-points) to 63 s (bands at 66 k-points) on 16 vCPUs, summing to 1.9 min.", "r²SCAN+SOC single point with band energies, 2 runs (8 atoms, 75 k-points): 25 s (bands at 5 k-points) and 30 s (bands at 3 k-points) on 4 vCPUs (AMD EPYC).", "Gaussian-process model of a hybrid's correction to the bands, 3 runs: 1 to 2 s each on 4 vCPUs (AMD EPYC), summing to 5 s.", "HSE06+SOC single point with band energies, 2 runs (8 atoms, 16 k-points, light settings): 3.0 min (bands at 19 k-points) and 3.3 min (bands at 15 k-points) on 16 vCPUs (AMD EPYC).", "BoltzTraP2, band interpolation and Boltzmann transport (8 atoms, 14 bands, 88 irreducible k-points): 8 s on 4 vCPUs (AMD EPYC).", "BoltzTraP2, band interpolation and search for valleys (8 atoms, 14 bands, 88 irreducible k-points): 9 s on 4 vCPUs (AMD EPYC).", "Together these used 2.3 vCPU-hours."]}}